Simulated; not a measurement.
{"formula": "LaNi4Ag", "space_group": "F-43m", "property": "magnetic ground state among collinear orders", "method": {"name": "r²SCAN", "program": "dft", "known_error": "On metals of V to Ni other than oxides and halides in our tests, it told rightly whether a magnet has a net moment or is an antiferromagnet in 82 of 96, made strong magnets' net moments 14% too large on average, and gave moments to 13 of 22 that have no magnetic order. Its competing phases and elements may have used any of our builds. Put on one zero, their energies agreed within 0.13 meV per atom in nine of ten, but about one magnetic run in fifty ended in another state."}, "notes": ["The moments are spins alone, and a site's is that within a sphere whose radius is about 0.4 of its atom's shortest bond.", "Moments that are too large can reverse the polarisation's sign, as they do in iron.", "In our tests r²SCAN made most magnetic metals' net moments too large, a few by over half. A weak moment can be several times too large, and even a large one may not be real."], "caution": "Some of these results are doubtful; see the notes after them.", "values": {"magnetic_order": "ferromagnetic", "kind_of_order_is_decided_in_this_method": true, "net_moment_μB_per_formula_unit": 1.48, "magnetisation_T": 0.19, "site_moments_μB": {"La": -0.07, "Ni": 0.44}, "spin_polarisation_at_fermi_level_percent": -60, "list_of_orders": [{"order": "parallel spins", "energy_meV_per_magnetic_atom": 0}, {"order": "no moments", "energy_meV_per_magnetic_atom": 12.9}]}, "structure": {"cell": {"a": 7.081}, "sites": [["La", "4a", 0, 0, 0], ["Ni", "16e", 0.6238, 0.6238, 0.6238], ["Ag", "4c", 0.25, 0.25, 0.25]], "relaxed_in": "r²SCAN", "starting_structure": "a calculated one from the Alexandria database"}, "ground_state": {"method": "r²SCAN", "program": "dft", "energy_above_hull_meV_per_atom": 89}, "notes_on_the_results": {"notes": ["By their coarse meshes of k-points, the list's energies can be several meV off.", "The polarisation is averaged over about 0.1 eV, and is negative since it favours the minority spin.", "DFT often gives a metal weak moments that the real one lacks, so this one's may not be real.", "This is the lowest state found from eight collinear starts. The list's distances and energies, per Ni, are from rougher runs with fewer k-points, on the structure relaxed from parallel spins. With the full k-points, and relaxed only where that promised a gain, the best other state lies 16.4 meV per Ni higher."]}}